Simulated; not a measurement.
{"material": "amorphous Si₂₁Se₅₂Te₂₇", "nominal_atomic_percent": {"Se": 52.0, "Si": 21.0, "Te": 27.0}, "how_its_cells_were_made": "A learned potential (a NEP) cooled 6 melts of about 100 atoms (starting temperature 1200 K) at 0.7 K/ps, under 0.3 GPa, and another, PET-MAD, annealed them. VASP, in r²SCAN+rVV10 without spin, then relaxed each glass's atoms and volume at 0 K. The melts were cooled under a load, which was chosen to bring six trial glasses near their measured densities. So fast a quench leaves more disorder than a real glass has, and the composition may really crystallise or unmix.", "cell": "Number 3 of 6. One cell's values scatter about the glass's.", "atoms_in_the_cell": {"Se": 52, "Si": 21, "Te": 27}, "structure": {"method": "A learned potential's quench, last relaxed in r²SCAN+rVV10 by our DFT code.", "cubic_cell_side_angstrom": 14.787, "positions_angstrom": {"Se": [[5.77, 4.62, 8.44], [5.24, 14.18, 5.64], [5.55, 3.29, 4.73], [11.67, 1.74, 5.43], [9.58, 3.49, 7.61], [13.15, 6.08, 14.56], [13.87, 3.84, 7.85], [3.26, 4.84, 1.91], [10.43, 5.82, 10.1], [13.24, 13.97, 2.9], [5.16, 9.16, 5.22], [2.85, 2.8, 7.43], [10.54, 10.44, 2.57], [4.4, 11.84, 2.56], [7.73, 11.94, 4.31], [7.86, 12.19, 0.5], [6.14, 0.2, 2.4], [1.12, 14.72, 0.77], [1.89, 3.71, 0.38], [8.18, 2.84, 1.82], [9.75, 14.5, 8.19], [6.52, 1.2, 8.18], [5.12, 9.79, 13.42], [7.6, 14.06, 11.24], [1.83, 11.56, 13.79], [13.71, 14.24, 12.71], [4.83, 1.42, 11.32], [4.22, 12.35, 10.9], [9.9, 14.39, 2.68], [11.93, 2.65, 1.83], [9.87, 0.51, 14.09], [2.3, 9.26, 10.68], [0.13, 2.14, 3.78], [14.62, 8.09, 2.01], [13.88, 11.47, 5.05], [2.12, 4.65, 10.25], [1.94, 13.66, 4.37], [8.38, 1.53, 5.02], [8.04, 3.15, 11.15], [13.97, 6.97, 11.02], [2.13, 7.31, 13.57], [4.95, 6.77, 11.23], [5.01, 13.53, 14.04], [3.55, 8.56, 1.79], [10.05, 4.24, 13.63], [0.28, 1.27, 9.83], [9.62, 6.41, 1.53], [11.57, 2.29, 10.7], [6.56, 10.05, 9.83], [10.64, 8.02, 13.08], [14.04, 9.61, 13.25], [7.08, 9.02, 2.03]], "Si": [[8.6, 1.47, 7.3], [0.58, 0.05, 2.97], [3.7, 8.37, 12.29], [9.9, 3.72, 9.85], [10.0, 1.48, 1.38], [5.89, 13.13, 3.7], [0.73, 8.32, 12.06], [6.95, 1.31, 10.42], [9.79, 13.41, 0.61], [6.19, 1.12, 4.49], [13.05, 2.04, 9.02], [3.49, 4.79, 8.39], [8.54, 4.66, 0.5], [12.88, 7.68, 12.91], [5.41, 14.07, 11.86], [8.39, 10.91, 2.34], [5.11, 9.69, 2.96], [1.07, 3.17, 8.83], [3.96, 11.72, 13.11], [10.89, 6.19, 14.45], [12.79, 1.33, 3.51]], "Te": [[11.71, 10.64, 8.5], [2.41, 13.28, 8.41], [12.26, 0.0, 7.48], [14.43, 11.28, 8.79], [10.56, 11.81, 12.2], [1.2, 13.41, 12.04], [7.2, 6.78, 12.37], [0.99, 14.78, 6.49], [6.37, 11.66, 7.86], [6.22, 5.24, 14.54], [6.42, 7.02, 7.71], [12.32, 5.48, 4.41], [3.03, 1.48, 0.11], [3.75, 11.19, 6.99], [11.41, 11.2, 5.72], [8.31, 8.11, 9.47], [3.07, 3.66, 4.18], [3.91, 6.82, 5.02], [11.8, 7.0, 6.63], [11.57, 11.73, 14.7], [0.38, 9.84, 6.52], [9.7, 8.33, 5.45], [7.91, 6.26, 5.45], [0.04, 6.05, 3.57], [12.53, 13.17, 10.63], [2.48, 6.83, 7.34], [1.49, 9.73, 2.9]]}}, "density": {"method": "The volume that VASP's r²SCAN+rVV10 gave after the learned potential's quench.", "known_error": "It was about 4% under the measured density in 32 chalcogenide glasses and films.", "g_per_cm3": 4.18}, "thermal_conductivity": {"method": "Calculated by the harmonic theory of Allen and Feldman, in r²SCAN+rVV10 without spin, by our plane-wave PAW DFT code. That relaxed the cell's atoms again at its volume, to 0.003 eV/Å, and found its force constants by perturbation theory, at 300 eV and Γ. They were interpolated to 4×4×4 wavevectors, with the long-ranged forces of the Born charges. A mode's diffusivity sums its couplings to the others by the heat flux, and we gave that sum's delta function a Gaussian's standard deviation of 0.39 meV, which is four spacings of the lower half of the modes. The modes have Bose–Einstein statistics, and the structure is frozen at every temperature. Anharmonicity, the long free paths of sound waves, any electrons' heat and a film's interfaces are left out.", "known_error": "It usually reads low, and it failed its check on changes. For about 35 chalcogenide glasses and films at room temperature, it gave a median of about 0.75 of the measured value, and 0.6 to 1.15 for eight in ten. Most bulk selenides read about 0.7, as did Ge₂Sb₂Te₅, the best-measured film, while one laboratory's films and two Te-rich glasses mostly read high. It followed the changes among bulk Ge–Ga–Se glasses, but among like tellurides it did worse than assuming none. Other temperatures are unchecked, and many such glasses soften or crystallise below 600 K.", "cautions": ["Some of these results are doubtful; see the notes after them."], "at_300_k_w_per_m_k": 0.137, "along_x_y_and_z_at_300_k_w_per_m_k": [0.167, 0.13, 0.116], "by_temperature_w_per_m_k": {"100 K": 0.121, "150 K": 0.129, "200 K": 0.133, "250 K": 0.136, "300 K": 0.137, "400 K": 0.139, "500 K": 0.14, "600 K": 0.141}, "notes_on_the_results": {"cautions": ["In this cell, some interpolated modes away from Γ are imaginary, and are left out."]}}, "dielectric_response": {"method": "Perturbation theory in r²SCAN+rVV10 by our DFT code, on one shifted k-point, with the ions' part from the harmonic modes at Γ. One soft mode can dominate that part in a cell.", "known_error": "These weren't checked against measurements, and defect levels in a quenched cell's gap can inflate them. In 99 chalcogenide cells the electronic constant was a median 6% above that of a method in VASP, and the static one 9%. In this cell, the program warned that the k-points may be too few for this response.", "electronic_dielectric_constant": 8.26, "static_dielectric_constant": 30.2, "mean_born_charges_e": {"Se": -1.27, "Si": 2.46, "Te": 0.53}}, "run_times": ["r²SCAN+rVV10 relaxation, perturbation theory with a field and Allen–Feldman sums in our DFT code (100 atoms): 1,082 s on 16 vCPUs (AMD EPYC)."]}